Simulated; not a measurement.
{"formula": "CaPtAg", "space_group": "Imma", "property": "electric field gradients and quadrupole couplings", "method": {"name": "r²SCAN", "program": "dft", "known_error": "These runs use's own PAW data, which differ from the ground state's."}, "notes": ["The gradients are for atoms at rest. Vzz is the tensor's principal value of largest size. A coupling is the size of eQVzz/h, for the isotope's tabulated quadrupole moment Q (Stone, IAEA, INDC(NDS)-0833, 2021).", "Spin–orbit coupling is left out, which can move the gradients at and beside Pt. In our tests it moved some heavy elements' by next to nothing, and Bi's in Bi₂Se₃ by over half.", "We haven't compared a gradient at Pt with measurement, so the known error doesn't cover it."], "caution": "Some of these results are doubtful; see the notes after them.", "structure": {"cell": {"a": 5.407, "b": 5.637, "c": 7.82}, "sites": [["Ca", "4e", 0, 0.25, 0.6296], ["Pt", "4a", 0, 0, 0], ["Ag", "4c", 0.25, 0.25, 0.25]], "relaxed_in": "r²SCAN", "starting_structure": "a guess, made by putting other elements into a known structure and scaling its cell"}, "values": {"sites": {"Ca": {"Vzz_1e21_V_per_m2": -0.58, "asymmetry": 1.0, "isotope": "43Ca", "quadrupole_coupling_size_MHz": 0.568, "highest_NQR_line_MHz": 0.109}, "Pt": {"Vzz_1e21_V_per_m2": -28.7, "asymmetry": 0.29, "Vzz_axis": "at 43° to its shortest bond (to Ag)"}, "Ag": {"Vzz_1e21_V_per_m2": -14.1, "asymmetry": 0.43}}}, "ground_state": {"method": "r²SCAN", "program": "dft", "energy_above_hull_meV_per_atom": 40, "magnetic_order": "none"}, "notes_on_the_results": {"notes": ["By Löwdin's projections in the DFT code, Pt's d orbitals hold 9.19 electrons, and dxy + dx²−y² − (dxz + dyz)/2 − dz² is +0.08, with z along the axis of Vzz. These counts move charge from anions to cations, so they compare only between sites with like neighbours, and to about 0.03 electron. A positive imbalance makes Vzz more positive, but uneven p orbitals, which aren't counted, often outweigh it.", "The gradient at Pt is what is left of large parts that cancel.", "At Ca and Ag, a coarser mesh of k-points may change the gradient by up to a quarter, or by 0.04 × 10²¹ V/m² where it is small.", "Where the asymmetry is near 1, Vzz's sign and axis say little."]}, "run_times": {"this_property": ["r²SCAN single point with electric field gradients (6 atoms, 15×15×15 k-mesh): 76 s on 4 vCPUs (Intel Xeon).", "r²SCAN single point with electric field gradients on a coarser k-mesh as a check (6 atoms, 1,536 k-points): 59 s on 4 vCPUs (Intel Xeon).", "r²SCAN single point (6 atoms, 9×9×9 k-mesh): 25 s on 4 vCPUs (AMD EPYC).", "Together these used 11 vCPU-minutes."]}}